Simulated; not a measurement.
{"formula": "Y5Zn4In", "space_group": "P4/mmm", "property": "plasma frequency and Fermi velocity", "method": {"name": "r²SCAN", "program": "The DFT code and BoltzTraP2 26.3.1", "known_error": "In our tests on 28 metals, its plasma frequencies missed the measured ones by 13% in the median and were mostly too high, most of all in the magnets Fe and FeSn, at 1.7 and 2.6 times the measured."}, "notes": ["BoltzTraP2 interpolated the bands from 242 irreducible k-points. The sums over the Fermi surface are at 300 K, without spin–orbit coupling. The plasma frequency is Drude's, unscreened. All electrons are taken to have one mean free path λ, which isn't calculated. Correlations that make electrons heavier are left out."], "structure": {"cell": {"a": 3.582, "c": 18.237}, "sites": [["Y", "1a", 0, 0, 0], ["Y", "2g", 0, 0, 0.1942], ["Y", "2g", 0, 0, 0.3875], ["Zn", "2h", 0.5, 0.5, 0.0982], ["Zn", "2h", 0.5, 0.5, 0.2896], ["In", "1d", 0.5, 0.5, 0.5]], "relaxed_in": "r²SCAN", "starting_structure": "a calculated one from the Alexandria database"}, "values": {"plasma_frequency_eV": 3.44, "rms_fermi_velocity_1e5_m_per_s": 3.51, "resistivity_times_mean_free_path_1e-16_ohm_m2": 17.3, "lowest_plasma_frequency_eV": 2.58, "highest_plasma_frequency_eV": 3.8, "resistivity_times_mean_free_path_along_best_axis_1e-16_ohm_m2": 14.6, "resistivity_times_mean_free_path_along_worst_axis_1e-16_ohm_m2": 27.2}, "ground_state": {"method": "r²SCAN", "program": "dft", "energy_above_hull_meV_per_atom": 9, "magnetic_order": "none"}, "notes_on_the_results": {"notes": ["The plasma frequency is 3.80 eV in the ab plane and 2.58 along c, with a root mean square of 3.44. On their own k-mesh, these sums have 0.86 states per eV and atom at the Fermi level.", "The resistivity times λ is 14.6 × 10⁻¹⁶ Ω m² in the ab plane and 27.2 along c, with a harmonic mean of 17.3."]}, "run_times": {"this_property": ["r²SCAN single point with band energies (10 atoms, 256 k-points, bands at 45 k-points): 17 s on 4 vCPUs (AMD EPYC).", "r²SCAN single point with band energies, 4 runs (10 atoms, 256 k-points): from 9 s (bands at 108 k-points) to 17 s (bands at 320 k-points) on 16 vCPUs (AMD EPYC), summing to 51 s.", "BoltzTraP2, band interpolation and Boltzmann transport, 3 runs (10 atoms): from 6 s (10 bands, 45 irreducible k-points) to 8 s (11 bands, 108 irreducible k-points) on 4 vCPUs (AMD EPYC), summing to 21 s.", "Together these used 16 vCPU-minutes."]}}